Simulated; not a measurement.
{"formula": "Sc3AgGa", "space_group": "Cmcm", "property": "Bader charges", "method": {"name": "r²SCAN, with Bader's analysis of the density", "program": "our DFT code", "known_error": "In our tests on over 100 crystals, our DFT code's and VASP's mean charges of an element differed by 0.01 e in the median, and by about 0.3 e at most, in perchlorates, where our DFT code's match a calculation with all the electrons."}, "notes": ["Sites are numbered by element in the order of the structure's list, and are given only where an element's atoms differ by 0.05 e or more.", "A Bader charge is not an oxidation state: in a salt it's usually smaller, and in an alloy it also counts how the atoms share the space.", "Our own script averages the atoms' charges, and gives any maximum of the density on a bond between two like atoms of a non-metal or metalloid to those atoms.", "Electrons between the atoms, as in an electride, count as an atom's unless the density has a maximum there.", "The remaining notes are on the crystal's structure and ground state.", "r²SCAN can give a metal moments that are too large, or that the real one lacks, and can choose the wrong order."], "caution": "The crystal's structure or ground state is in some doubt; see the notes after the results.", "structure": {"cell": {"a": 4.803, "b": 17.84, "c": 4.804}, "sites": [["Sc", "4c", 0, 0.0601, 0.25], ["Sc", "4c", 0, 0.2495, 0.25], ["Sc", "4c", 0, 0.4383, 0.25], ["Ag", "4c", 0, 0.6524, 0.25], ["Ga", "4c", 0, 0.8457, 0.25]], "relaxed_in": "r²SCAN", "starting_structure": "a calculated one from the Alexandria database"}, "values": {"mean_charges_e": {"Sc": 1.21, "Ag": -1.6, "Ga": -1.75}, "charges_of_unlike_sites_e": {"Sc1": 1.04, "Sc2": 1.5, "Sc3": 1.1}, "mean_basin_volumes_Å3": {"Sc": 14.5, "Ag": 28.2, "Ga": 28.8}, "electrons_outside_the_atoms_per_formula_unit": 0.28}, "ground_state": {"method": "r²SCAN", "program": "our DFT code", "energy_above_hull_meV_per_atom": 48, "magnetic_order": "ferromagnetic", "kind_of_order_is_decided_in_this_method": false}, "notes_on_the_results": {"notes": ["The density has maxima away from the nuclei, whose 0.28 electrons per formula unit belong to no atom.", "The basins leave out 2% of the cell, where the density is under 0.001 electrons per bohr³ or belongs to no atom.", "The remaining notes are on the crystal's structure and ground state.", "The magnetic order is undecided, since the lowest states are too close to rank with confidence."]}, "run_times": {"this_property": ["Our DFT code, r²SCAN single point with Bader charges (10 atoms, 400 k-points, spin-polarised): 32 s on 16 vCPUs (AMD EPYC)."]}}